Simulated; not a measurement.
{"formula": "FrVBr3", "space_group": "P6_3/mmc", "property": "band gap", "method": {"name": "HSE06, without phonons or spin–orbit coupling, but for the values that name the coupling", "program": "dft", "known_error": "In our tests on 44 magnetic insulators of 3d metals, HSE06 missed the measured gap, mostly an edge of absorption, by 0.7 eV on average, and was usually too wide."}, "notes": ["Whether the gap is direct is judged in the zone of the magnetic cell, which is twice as large as the crystal's primitive cell and folds its bands.", "Excitations within a partly filled d shell can absorb light far below this gap.", "That is with the moments along c, and is only an estimate, since a magnet's band edges may be other states in the two methods.", "The remaining notes are on the crystal's structure and ground state.", "Nearly all the compounds of Fr from which the hull is built are copies of like elements' compounds, so a missing competing phase is likelier than usual.", "r²SCAN+U+rVV10 can choose the wrong magnetic order, or give one to a crystal that really has none."], "values": {"band_gap_eV": 4.09, "gap_type": "indirect", "least_direct_gap_eV": 4.17, "band_gap_with_spin_orbit_eV": 4.07, "sizes_of_the_largest_moments_within_atomic_spheres_μB": {"V": 2.55}}, "structure": {"cell": {"a": 7.62, "c": 6.328}, "sites": [["Fr", "2c", "1/3", "2/3", 0.25], ["V", "2a", 0, 0, 0], ["Br", "6h", 0.8392, 0.6784, 0.25]], "relaxed_in": "r²SCAN+U+rVV10 (U = 1 eV on V)", "starting_structure": "a guess, made by putting other elements into another crystal's structure, with its cell estimated from like compounds, by learned potentials and a fit to DFT's volumes"}, "ground_state": {"method": "r²SCAN+U+rVV10", "program": "dft", "energy_above_hull_meV_per_atom": 0, "band_gap_eV": 3.14, "band_gap_with_spin_orbit_eV": 3.12, "magnetic_order": "antiferromagnetic"}, "notes_on_the_results": {"notes": ["The gap with spin–orbit coupling is HSE06's, less the 0.02 eV that the coupling takes from the gap in r²SCAN+U+rVV10 on this structure."]}, "run_times": {"this_property": ["HSE06 single point with band energies (20 atoms, 8 k-points, bands at 5 k-points, spin-polarised): 73 s on 32 vCPUs (Intel Xeon)."]}}